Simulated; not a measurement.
{"formula": "Zr2Ti4C3Sb3", "space_group": "C2/c", "property": "Bader charges", "method": {"name": "r²SCAN, with Bader's analysis of the density", "program": "our DFT code", "known_error": "In our tests on over 100 crystals, our DFT code's and VASP's mean charges of an element differed by 0.01 e in the median, and by about 0.3 e at most, in perchlorates, where our DFT code's match a calculation with all the electrons."}, "notes": ["A Bader charge is not an oxidation state: in a salt it's usually smaller, and in an alloy it also counts how the atoms share the space.", "Our own script averages the atoms' charges, and gives any maximum of the density on a bond between two like atoms of a non-metal or metalloid to those atoms.", "Electrons between the atoms, as in an electride, count as an atom's unless the density has a maximum there.", "The values leave out spin–orbit coupling."], "structure": {"cell": {"a": 9.945, "b": 5.742, "c": 13.83, "beta": 103.85}, "sites": [["Zr", "8f", 0.0522, 0.0828, 0.9084], ["Ti", "8f", 0.1102, 0.4157, 0.0802], ["Ti", "8f", 0.2236, 0.4177, 0.4198], ["C", "4c", 0.25, 0.25, 0], ["C", "8f", 0.0862, 0.2583, 0.5], ["Sb", "4e", 0, 0.5569, 0.25], ["Sb", "8f", 0.1803, 0.0968, 0.2504]], "relaxed_in": "r²SCAN", "starting_structure": "a calculated one from the Open Quantum Materials Database"}, "values": {"mean_charges_e": {"Zr": 1.66, "Ti": 1.5, "C": -2.14, "Sb": -0.97}, "mean_basin_volumes_Å3": {"Zr": 13.4, "Ti": 9.9, "C": 14.7, "Sb": 27.0}}, "ground_state": {"method": "r²SCAN", "program": "our DFT code", "energy_above_hull_meV_per_atom": 69, "magnetic_order": "none"}, "run_times": {"this_property": ["Our DFT code, r²SCAN single point with Bader charges (24 atoms, 243 k-points): 28 s on 16 vCPUs (AMD EPYC)."]}}